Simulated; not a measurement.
{"formula": "BaAl2O4", "space_group": "P6_322", "property": "a calculation that gave no result", "of": {"calculation": "a search for hops corrected by DFT", "settings": {"ion": "Ba", "by": "vacancy", "directions": 1}}, "method": {"name": "a search for hops corrected by DFT, for the crystal as relaxed in r²SCAN", "program": "UPET 0.3.1, and the DFT code"}, "notes": ["The remaining notes are on the crystal's structure and ground state.", "The gap in r²SCAN is typically 20 to 30% too narrow, by our tests."], "structure": {"cell": {"a": 5.203, "c": 8.894}, "sites": [["Ba", "2b", 0, 0, 0.25], ["Al", "4f", "1/3", "2/3", 0.0541], ["O", "2c", "1/3", "2/3", 0.25], ["O", "6g", 0.6463, 0, 0]], "relaxed_in": "r²SCAN", "starting_structure": "a calculated one from the Materials Project"}, "ground_state": {"method": "r²SCAN", "program": "dft", "energy_above_hull_meV_per_atom": 0, "magnetic_order": "none"}, "notes_on_the_results": {"notes": ["No barrier is given for Ba by vacancies, since DFT didn't settle the saddle in 10 steps from the learned potential's structure. The search ran in the learned potential PET-OMat, in a supercell of 56 atoms that repeats every 8.9 Å, with the crystal's lattice held. The vacancy is made by removing Ba²⁺, against a uniform background charge. In PET-OMat the perfect supercell is slightly unstable: relaxed from small random shifts, its atoms end up to 0.51 Å from their sites, and its energy falls by 3.2 meV per atom, or 0.18 eV in all. The hops are those of the distorted supercell, with one of each kind standing for the rest. Energies are counted from the vacancy's lowest form, and the potential's values, with the same correction for the cell's size, are in brackets. Those come from structures that the potential relaxed and DFT didn't. The hop calculated in r²SCAN is one of 5.20 Å along a, with its saddle at 2.25 eV (1.86). DFT's steps broke off before they had settled the saddle at 2.25 eV, so that energy is only the last step's, and is no result. The potential's own energies, on structures that it relaxed and DFT didn't, give 1.86 eV. Taken as they stand, DFT's give a path in the ab plane at 2.25 eV, which includes −0.20 eV for the cell's size, from structures that the potential relaxed and DFT didn't. That figure comes from a run that broke down, so it is no result. Within one search, any second potential only recalculates the energies, with no atom moved, and its figures aren't given here."]}, "run_times": {"this_calculation": ["The learned potential PET-MAD, relaxations and nudged elastic bands for a vacancy's hops (55 atoms, at least 1 path, minima and saddles relaxed again with 167 atoms): 5.3 min on 16 vCPUs (Intel Xeon).", "The learned potential PET-OMat, relaxations and nudged elastic bands for a vacancy's hops (55 atoms, at least 2 paths, minima and saddles relaxed again with 167 atoms): 9.2 min on 16 vCPUs (AMD EPYC).", "The learned potential PET-OMat, finite-difference Hessian to precondition DFT's steps, 2 runs (55 atoms): 22 s each on 4 vCPUs (Intel Xeon).", "r²SCAN single point, 14 runs (55 atoms, 1 k-point, charged cell): 13 to 21 s each on 4 vCPUs (AMD EPYC), summing to 3.8 min.", "Together these used 4.2 vCPU-hours."]}}